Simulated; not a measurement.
{"formula": "Ti2Ru3As2", "space_group": "R3m", "property": "point defect", "of": {"defect": "Te on As's site", "site": ["As", "3a", 0, 0, 0.7403]}, "method": {"name": "r²SCAN supercell at one k-point, searched from several starting structures in PBEsol, corrected for its size, and set against HSE06's band edges", "program": "VASP 6.6.1, with our DFT code for the band edges and the permittivity, and pydefect 0.10.1 for the correction"}, "notes": ["Charges from +1 to −1 were calculated, in a supercell of 77 atoms whose images lie 11.1 Å apart. There, at one mean-value k-point, away from Γ, VASP relaxed eleven defect structures with PBEsol, and then, with r²SCAN, the best at each charge that the defect held. A relaxation stops, often at its first step in the second functional, once it is predicted to gain under 4 meV more in the first or 8 meV in the second, and that gain is counted. One that runs out of steps may have up to 50 meV left. The size correction (after Kumagai and Oba) uses a static permittivity of 49 to 54 by axis. Of two sites it is on the one that is lowest at a charge of +1, by 0.48 eV in PBEsol. Its other charges were started only there, and on another site its levels may differ.", "Only the nearest neighbours are listed, so longer bonds may be left out."], "caution": "Some of these results are doubtful; see the notes after them.", "structure": {"cell": {"a": 4.211, "c": 20.565}, "sites": [["Ti", "3a", 0, 0, 0], ["Ti", "3a", 0, 0, 0.4889], ["Ru", "3a", 0, 0, 0.1227], ["Ru", "3a", 0, 0, 0.6173], ["Ru", "3a", 0, 0, 0.8719], ["As", "3a", 0, 0, 0.2523], ["As", "3a", 0, 0, 0.7403]], "relaxed_in": "r²SCAN", "starting_structure": "a calculated one from the Open Quantum Materials Database"}, "values": {"host_band_gap_eV": 0.89, "stable_charges": [1, 0], "further_charges_may_be_stable": true, "transition_levels": [{"charges": "+1/0", "above_valence_band_eV": 0.89, "below_conduction_band_eV": 0.0, "kind": "shallow donor"}], "formation_energy_with_fermi_level_at_valence_band_top_eV": {"+1": 0.46, "0": 1.34}, "formation_energy_with_fermi_level_in_mid_gap_eV": 0.9, "growth_for_these_energies": {"favours_the_defect": "most", "chemical_potentials_from_elements_at_0_K_eV": {"Te": -0.62, "As": -0.8}, "in_equilibrium_with": ["the phases into which the crystal would decompose, in its place", "elemental Ru", "solid TiRu from the Materials Project", "solid Ti₅Ru₆As₆ from our own calculations", "solid RuAsTe from the Materials Project"]}}, "ground_state": {"method": "r²SCAN", "program": "our DFT code", "energy_above_hull_meV_per_atom": 29, "magnetic_order": "none"}, "notes_on_the_results": {"notes": ["Aligned by the mean electrostatic potential, HSE06's valence-band top lies 0.17 eV below r²SCAN's, and its conduction-band bottom 0.15 eV above r²SCAN's, whose gap is 0.56 eV with the supercell's settings. Unless it is said below, a deep level stays put while those edges move, so its depth changes by that edge's shift.", "The level (+1/0) is shallow: no deeper state of its electron was found by a search that began in PBEsol, and a hydrogen-like model with a calculated band mass of 0.66 free-electron masses binds it by under 0.01 eV.", "At a charge of +1, it has 5 Ru at 2.57 to 2.78 Å and 6 Ti at 2.92 to 3.02 Å, where As had 5 Ru at 2.53 to 2.71 Å and 6 Ti at 2.86 to 2.96 Å.", "These energies put the crystal 29 meV per atom above its competing phases of other formulas, which is within the functional's error, so it is taken as level with them, which narrows the chemical potentials' range or fixes them.", "This method can miss carriers that trap themselves on low-spin Co in its oxides, so it may miss one on Ru here, and a shallow level may in truth be deep. At a charge of −1 the extra electrons spread widely from each of the search's usual starting structures that settled in PBEsol, whose conduction band lies too low. So four distorted starting structures were relaxed again at a k-point where that band lies 0.10 eV higher. None gave a settled structure with those electrons localised in the gap. A DX centre isn't ruled out.", "The remaining notes are on the crystal's structure and ground state.", "At its size, the gap in r²SCAN is typically 20 to 40% too narrow, by our tests, and can be under half the real one."], "on_the_method": {"known_error": "Twenty donors' levels were 0.15 eV from measured ones on average, but the seven deeper than 0.1 eV were 0.4 off and the worst 1.4; formation energies were 0.5 eV off for Schottky and Frenkel pairs, nearly all in halides, and a like calculation of neutral oxygen vacancies was 0.8 eV off."}}, "run_times": {"this_property": ["Our DFT code, r²SCAN single point (7 atoms, 108 k-points): 7 s on 4 vCPUs (Intel Xeon).", "Our DFT code, HSE06 single point with band energies (7 atoms, 196 k-points, bands at 2 k-points): 60 s on 16 vCPUs (Intel Xeon).", "Our DFT code, r²SCAN single point with band energies (7 atoms, 196 k-points, bands at 4 k-points): 10 s on 4 vCPUs (Intel Xeon).", "Our DFT code, r²SCAN DFPT Γ-point phonons, permittivity and Born charges with their ground state (7 atoms, 392 k-points, further k-points of its own for the field's response): 32 s on 16 vCPUs (AMD EPYC).", "pydefect, finite-size charge corrections, 10 runs: 2 to 4 s each on 4 vCPUs (AMD EPYC), summing to 25 s.", "Its runs, timed or not, include those on the perfect crystal, and any on an element, but not those behind its hull of competing phases."]}}